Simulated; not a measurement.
{"formula": "BaAl2S4", "space_group": "I422", "property": "effective masses", "method": {"name": "r²SCAN+rVV10 without spin–orbit coupling or phonons, as the bare bands' conductivity masses, averaged over each edge's carriers at 300 K", "program": "The DFT code and BoltzTraP2 26.3.1", "known_error": "In our tests against HSE06 with spin–orbit coupling, r²SCAN's mean masses were 8% off for the electrons of 12 semiconductors and 13% off for the holes of nine, which were mostly too light."}, "notes": ["A carrier's mass is the harmonic mean over directions.", "The distance to the next band is the least at one k-point, among the states within 0.1 eV of the edge.", "Coordinates of k are in the reciprocal axes of the conventional cell.", "The remaining notes are on the crystal's structure and ground state.", "The gap in r²SCAN+rVV10 is typically 20 to 30% too narrow, by our tests."], "caution": "The crystal's structure or ground state is in some doubt; see the notes after the results.", "values": {"electron_mass_mₑ": 0.69, "electron_masses_by_direction_mₑ": {"in the ab plane": 0.84, "along c": 0.51}, "electron_density_of_states_mass_mₑ": 0.68, "effective_density_of_conduction_states_at_300_K_per_cm3": 1.4e+19, "conduction_bottom_at": "Γ", "distance_to_the_next_conduction_band_eV": 0.87, "hole_mass_mₑ": 2.0, "hole_masses_by_direction_mₑ": {"in the ab plane": 2.2, "along c": 1.7}, "hole_density_of_states_mass_mₑ": 3.1, "effective_density_of_valence_states_at_300_K_per_cm3": 1.4e+20, "valence_top_at": "zone-boundary point k = (1, 0, 0)", "distance_to_the_next_valence_band_eV": 0.0}, "structure": {"cell": {"a": 7.747, "c": 5.883}, "sites": [["Ba", "2a", 0, 0, 0], ["Al", "4c", 0, 0.5, 0], ["S", "8j", 0.1565, 0.6565, 0.25]], "relaxed_in": "r²SCAN+rVV10", "starting_structure": "a calculated one from the Open Quantum Materials Database"}, "ground_state": {"method": "r²SCAN+rVV10", "program": "dft", "energy_above_hull_meV_per_atom": 13, "magnetic_order": "none"}, "notes_on_the_results": {"notes": ["The remaining notes are on the crystal's structure and ground state.", "The crystal lies 13 meV per atom above another structure of this formula, one from OQMD in space group Fddd."]}, "run_times": {"this_property": ["r²SCAN+rVV10 single point with band energies, 2 runs (7 atoms, 45 k-points): 6 s (bands at 3 k-points) and 9 s (bands at 40 k-points) on 4 vCPUs (AMD EPYC).", "r²SCAN+rVV10 single point with band energies, 4 runs (7 atoms, 45 k-points): from 8 s (bands at 214 k-points) to 27 s (bands at 242 k-points) on 16 vCPUs, summing to 54 s.", "BoltzTraP2, band interpolation and Boltzmann transport (7 atoms, 5 bands, 471 irreducible k-points): 16 s on 4 vCPUs (AMD EPYC).", "Together these used 16 vCPU-minutes."]}}